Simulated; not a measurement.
{"formula": "SrCu2O2", "space_group": "I4_1/amd", "property": "relaxed structure and ground state", "method": {"name": "PBE", "program": "VASP 6.6.1", "in_general": "The crystal is relaxed with density functional theory in VASP, a plane-wave PAW code, using PBE, a GGA functional, with spin. DFT starts from a learned potential's guess (PET-MAD or PET-OMat) where that lies near the starting structure, and from the starting structure too where the guess goes far. A few collinear magnetic orders are tried wherever a moment survives, and the relaxation keeps the starting symmetry unless such an order lowers it. All this is at 0 K, for perfectly ordered crystals, without zero-point energy, spin–orbit coupling, a Hubbard U or long-range dispersion forces. VASP gives the energies, forces and stresses, and our own optimiser moves the atoms and the cell, with the stress corrected for the finite cutoff."}, "values": {"volume_Å3_per_atom": 15.16, "density_g_per_cm3": 5.4, "formation_energy_eV_per_atom": -1.373, "band_gap_eV": 1.8, "least_direct_gap_eV": 1.8, "magnetic_order": "none"}, "structure": {"origin_choice": 2, "cell": {"a": 5.554, "c": 9.831}, "sites": [["Sr", "4a", 0, 0.75, 0.125], ["Cu", "8d", 0, 0, 0.5], ["O", "8e", 0, 0.25, 0.125]], "relaxed_in": "PBE", "starting_structure": "a calculated one from the Materials Project", "before_relaxation": {"space_group": "I4_1/amd", "origin_choice": 2, "cell": {"a": 5.451, "c": 9.829}, "sites": [["Sr", "4a", 0, 0.75, 0.125], ["Cu", "8d", 0, 0, 0.5], ["O", "8e", 0, 0.25, 0.1248]]}}, "notes_on_the_results": {"notes": ["Relaxed SrCu₂O₂: space group I4_1/amd, 10 atoms in the primitive cell, 15.16 Å³ per atom, 5.40 g/cm³", "Neighbours: Sr has 6 O (2 at 2.46 and 4 at 2.78 Å, the nearest two 180° apart) [SrO₆ octahedron, uneven bonds]. Cu has 2 O at 1.85 Å (180° apart) and 2 Cu at 2.78 Å. O has 2 Cu at 1.85 Å (97° apart) and 3 Sr (1 at 2.46 and 2 at 2.78 Å). The shortest Sr–Cu distance is 3.34 Å and Sr–Sr 3.71 Å.", "Formation energy: −1.373 eV per atom, from fcc Sr (space group Fm-3m), fcc Cu (space group Fm-3m) and O₂ molecules.", "Magnetism: no moments survive from a start with parallel spins.", "Band gap (PBE): 1.80 eV, direct, at Γ."]}, "run_times": {"this_calculation": ["VASP, PBE single point, 2 runs (10 atoms): 30 s (147 k-points) and 43 s (32 k-points, spin-polarised, light settings) on 16 vCPUs.", "The learned potential PET-OMat, finite-difference Hessian to precondition DFT's relaxation (10 atoms): 8 s on 4 vCPUs (AMD EPYC).", "VASP, PBE relaxation (10 atoms, 32 k-points, 3 steps): 59 s on 16 vCPUs (AMD EPYC).", "VASP, PBE single point with band energies (10 atoms, 75 k-points, bands at 64 k-points): 63 s on 16 vCPUs (AMD EPYC).", "Together these used 53 vCPU-minutes."]}}